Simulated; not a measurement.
{"formula": "SrMgNi(PO4)2", "space_group": "P-1", "property": "effective masses", "method": {"name": "r²SCAN+U without spin–orbit coupling or phonons, as the bare bands' conductivity masses, averaged over each edge's carriers at 300 K", "program": "The DFT code and BoltzTraP2 26.3.1"}, "notes": ["A carrier's mass is the harmonic mean over directions.", "The distance to the next band is the least at one k-point, among the states within 0.1 eV of the edge.", "The moments are held in their order, which a real crystal may have lost at 300 K. Another order, even of nearly the same energy, can halve or double a heavy mass.", "Values are capped at 50 mₑ. A heavier mass is only rough, and the interpolation's noise can make it far too light.", "These masses can depend strongly on the U, and with the same U two codes differed by a quarter in one of our tests. Real carriers in such a crystal may hop as small polarons, which are left out.", "The remaining notes are on the crystal's structure and ground state.", "In our tests on oxides of divalent Mn or Ni, the gap in r²SCAN with a U was mostly too narrow, by up to 1.8 eV.", "r²SCAN+U can choose the wrong magnetic order, or give one to a crystal that really has none."], "caution": "Some of these results are doubtful; see the notes after them.", "structure": {"cell": {"a": 5.466, "b": 6.763, "c": 9.187, "alpha": 110.67, "beta": 101.03, "gamma": 98.06}, "sites": [["Sr", "2i", 0.2424, 0.1989, 0.4434], ["Mg", "2i", 0.4924, 0.401, 0.1565], ["Ni", "2i", 0.1414, 0.8549, 0.0596], ["P", "2i", 0.1073, 0.5723, 0.2588], ["P", "2i", 0.3449, 0.0277, 0.804], ["O", "2i", 0.1171, 0.4067, 0.0935], ["O", "2i", 0.1195, 0.9539, 0.8676], ["O", "2i", 0.1488, 0.4801, 0.7019], ["O", "2i", 0.1554, 0.8019, 0.2618], ["O", "2i", 0.2477, 0.0026, 0.6315], ["O", "2i", 0.337, 0.547, 0.3737], ["O", "2i", 0.4553, 0.1158, 0.1887], ["O", "2i", 0.5041, 0.7384, 0.0778]], "relaxed_in": "r²SCAN+U (U = 2.4 eV on Ni)", "starting_structure": "a calculated one from the Materials Project"}, "values": {"electron_mass_mₑ": "over 50", "electron_masses_by_direction_mₑ": {"at 5° from [1−10]": "over 50", "at 17° from [110]": "over 50", "at 3° from the normal to the ab plane": "over 50"}, "electron_density_of_states_mass_mₑ": 17, "effective_density_of_conduction_states_at_300_K_per_cm3": 1.8e+21, "distance_to_the_next_conduction_band_of_its_spin_eV": 0.1, "hole_mass_mₑ": 11, "hole_masses_by_direction_mₑ": {"at 7° from [110]": 4.9, "at 8° from the normal to the ab plane": 21, "at 17° from [1−10]": 38}, "hole_density_of_states_mass_mₑ": 8.8, "effective_density_of_valence_states_at_300_K_per_cm3": 6.6e+20, "distance_to_the_next_valence_band_of_its_spin_eV": 0.05}, "ground_state": {"method": "r²SCAN+U", "program": "dft", "energy_above_hull_meV_per_atom": 0, "magnetic_order": "antiferromagnetic"}, "notes_on_the_results": {"notes": ["Electrons: 74 mₑ at 5° from [1−10], 230 at 17° from [110] and 1200 at 3° from the normal to the ab plane, with a harmonic mean of 160. Their density-of-states mass, with all bands and valleys, is 17.0 mₑ. At the edge's own wavevector, the next band of its spin lies 0.13 eV higher. Among the states within 0.1 eV of the edge, that vertical distance falls to about 0.10 eV.", "The magnetic cell is twice as large as the crystal's primitive cell. That folds the bands, so the next band can be the same one, brought from another wavevector."], "on_the_method": {"known_error": "We have no test on magnets or on bands as narrow as its electrons' and holes', whose masses depend strongly on the functional and the U, and whose real carriers often hop as small polarons."}}, "run_times": {"this_property": ["r²SCAN+U single point with band energies, 6 runs (52 atoms, 80 k-points, spin-polarised): from 1.9 min (bands at 61 k-points) to 5.8 min (bands at 160 k-points) on 16 vCPUs (AMD EPYC), summing to 24 min.", "BoltzTraP2, band interpolation and Boltzmann transport (52 atoms, 24 bands, 234 irreducible k-points): 7 s on 4 vCPUs (AMD EPYC).", "Together these used 6.5 vCPU-hours."]}}